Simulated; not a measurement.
{"formula": "LaCu2GaGe", "space_group": "P4/nmm", "property": "optical response and colour of a metal", "method": {"name": "r²SCAN", "program": "dft", "known_error": "In our tests on 21 metals, its reflectance near 633 nm missed the measured one by 4 percentage points in the median, but by 19 to 28 in copper, TiN and AuAl₂, and in an earlier test by 38 in VN."}, "notes": ["The spectrum is that of independent particles, without local fields or spin–orbit coupling. The free electrons' damping isn't calculated, but taken as 0.1 eV. The transitions between bands are smeared by 0.1 eV, and their lifetimes, which would smooth peaks and dips, are left out.", "A reflectance is a flat surface's at normal incidence, and the colour is that of its mirror reflection in daylight. They and ε are means over polarisations. The film is free-standing and has that mean ε, and the sunlight is AM1.5G. The sphere is far smaller than the wavelength, and a value for a range is a mean over photon energy.", "r²SCAN puts the filled d bands of Cu too high, so any transitions from them begin too low, in a true metal by some tenths of an eV. r²SCAN misplaces the f levels of La, so the transitions from or to them are unreliable.", "The lowest plasmon is taken as the first energy at which ε₁ rises through zero with an ε₂ under 2, or under 5 if that zero is sharp. The strongest peak of energy loss can lie far higher. Over 8 eV ε₁ often grazes zero, so the plasmon can be many eV wide, and another zero could have counted. Its energy hasn't been tested against measurement."], "values": {"unscreened_plasma_energy_of_free_electrons_eV": 5.02, "least_unscreened_plasma_energy_over_polarisations_eV": 4.48, "polarisation_of_plasmon_and_onset": "across c", "lowest_plasmon_eV": 14.05, "interband_onset_eV": null, "reflectance_percent": {"450 nm": 43, "550 nm": 45, "633 nm": 49, "650 nm": 49}, "permittivity_at_633_nm": {"ε1": -1.4, "ε2": 14}, "interband_ε2": {"0.5 eV": 64, "0.75 eV": 31, "1 eV": 23, "1.25 eV": 16, "1.5 eV": 13, "2 eV": 14, "3 eV": 12, "5 eV": 8.1}, "plasmonic_quality_−ε1/ε2_at_633_nm": 0.1, "colour_CIELAB": {"L*": 74, "a*": 1, "b*": 3, "C*": 3}, "sunlight_absorbed_by_an_opaque_piece_percent": 42, "daylight_through_a_10_nm_film_percent": 33, "width_of_hyperbolic_range_eV": 0.0, "absorption_of_a_small_sphere_in_water_um2_per_um3": {"400 to 700 nm": 19, "700 to 1350 nm": 7.8}, "mean_interband_ε2_from_800_to_2500_nm": 25}, "structure": {"origin_choice": 2, "cell": {"a": 4.223, "c": 10.141}, "sites": [["La", "2c", 0.25, 0.25, 0.2428], ["Cu", "2a", 0.75, 0.25, 0], ["Cu", "2c", 0.25, 0.25, 0.6306], ["Ga", "2b", 0.75, 0.25, 0.5], ["Ge", "2c", 0.25, 0.25, 0.871]], "relaxed_in": "r²SCAN", "starting_structure": "a calculated one from the Open Quantum Materials Database"}, "ground_state": {"method": "r²SCAN", "program": "dft", "energy_above_hull_meV_per_atom": 0, "magnetic_order": "none"}, "notes_on_the_results": {"notes": ["The free electrons' plasma energy is 5.02 eV (5.3 across c and 4.5 along c). The plasmon is given for light polarised across c, where the crystal conducts best. That polarisation's ε₁ first rises through zero at 2.64 eV, but with an ε₂ of 12 that is too damped to count as a plasmon. The lowest zero that is sharp, or has little loss, is the plasmon at 14.05 eV.", "For light polarised across c, the ε₂ of the transitions between bands is already over 1 at 0.3 eV, the lowest energy that is looked at, so no onset is given. A clear window, in which it stays under 1 just above the plasmon, is looked for only where the plasmon lies under 5 eV.", "At 633 nm, by axis, ε is −2.5 + 16i across c and 0.75 + 10i along c. Depending on the polarisation, it reflects 53% across c and 42% along c, a contrast of 12 points by the unrounded values.", "The absorption of a small sphere of it in water has no strong, clear peak between 0.5 and 5 eV, but rises to 62 μm² per μm³ by 5 eV. The sphere's plasmon needs ε₁ near −3.5 and a small ε₂.", "From 3.09 eV to 3.97 eV, ε₁ is negative for one polarisation and positive for another, and that is the widest of several such stretches. But to count as hyperbolic it has to be larger in size than ε₂ in both, and no such range is 0.05 eV wide. Within that stretch it comes nearest at 3.20 eV, where ε is −1.3 + 12i across c and 3.0 + 12i along c."]}, "run_times": {"this_property": ["r²SCAN single point with independent-particle optics (10 atoms, 300 k-points, 75-point k-mesh for the optics, 156 bands, k·p interpolation between the k-points): 79 s on 4 vCPUs (AMD EPYC)."]}}